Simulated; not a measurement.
{"formula": "PbSnCl4", "space_group": "P2_1/c", "property": "orbital make-up of the electronic states", "method": {"name": "r²SCAN+rVV10, with Löwdin's projections of the states", "program": "our DFT code", "known_error": "In our tests on 61 crystals, our DFT code and VASP agreed within 0.05 eV on a centre and 1 point on a share nine times in ten, but another choice of orbitals often changes a share by 10 to 60% of itself, and typically moves a centre by 0.1 eV, or by 0.3 for an early metal's d and 0.7 for a metal's p."}, "notes": ["Our DFT code projects the states on free atoms' orbitals, made orthogonal by Löwdin's method, and our own script averages over energy, so counts and shares are approximate.", "A shell's centre is the mean energy of the middle 80% of its filled states, over all its element's atoms, and its marks are the means around their 10% and 90% points. Its count includes its share of the bonds, so a formally empty shell has one too.", "Energies are from the valence-band top, and states are counted down to −17 eV. A shell may have gaps between its marks, so its centre is a mean and needn't be a level. Weight in a distant band can pull a mark far out, and the centre too.", "The shares of the highest filled and the lowest empty state are means over any states that are degenerate with them. Those within 0.3 eV can differ, since a flatter band nearby can outweigh that state.", "The rest of the states lies in shells that aren't named, such as most elements' outer s, or in no orbital, as between the atoms.", "These states are calculated without spin–orbit coupling, which would split Pb 6p and Sn 5p.", "The remaining notes are on the crystal's structure and ground state.", "Without spin–orbit coupling, the gap in r²SCAN+rVV10 of a halide of Tl or Pb is typically about 10% too narrow.", "With spin–orbit coupling a gap in r²SCAN+rVV10 is usually too narrow, so it needn't be nearer the real one than the gap without."], "structure": {"cell": {"a": 7.009, "b": 7.014, "c": 7.012, "beta": 90.29}, "sites": [["Pb", "2a", 0, 0, 0], ["Sn", "2d", 0.5, 0, 0.5], ["Cl", "4e", 0.1577, 0.1519, 0.3497], ["Cl", "4e", 0.3469, 0.6589, 0.3395]], "relaxed_in": "r²SCAN+rVV10", "starting_structure": "a calculated one from the Alexandria database"}, "values": {"filled_shells": {"Pb 6s": {"electrons_per_atom": 2.0, "centre_eV": -6.86, "lower_mark_eV": -8.5, "upper_mark_eV": -1.5}, "Pb 6p": {"electrons_per_atom": 1.2, "centre_eV": null, "lower_mark_eV": null, "upper_mark_eV": -2.3}, "Sn 5s": {"electrons_per_atom": 1.9, "centre_eV": -4.77, "lower_mark_eV": -7.7, "upper_mark_eV": -0.6}, "Sn 5p": {"electrons_per_atom": 1.3, "centre_eV": null, "lower_mark_eV": null, "upper_mark_eV": -2.6}, "Cl 3p": {"electrons_per_atom": 5.5, "centre_eV": -2.82, "lower_mark_eV": -4.6, "upper_mark_eV": -1.5}}, "shares_within_0.3_eV_of_the_valence_band_top_percent": {"Cl 3p": 61, "Sn 5s": 34, "Pb 6p": 2, "Sn 5p": 1, "the rest": 2}, "shares_within_0.3_eV_of_the_conduction_band_bottom_percent": {"Sn 5p": 46, "Pb 6p": 35, "Cl 3p": 7, "the rest": 11}, "shares_of_the_highest_filled_state_percent": {"Cl 3p": 64, "Sn 5s": 35, "the rest": 1}, "shares_of_the_lowest_empty_state_percent": {"Sn 5p": 63, "Pb 6p": 20, "Cl 3p": 5, "the rest": 12}}, "ground_state": {"method": "r²SCAN+rVV10", "program": "our DFT code", "energy_above_hull_meV_per_atom": 56, "magnetic_order": "none"}, "notes_on_the_results": {"notes": ["Part of Pb 6p lies far down, among the s bands, which pull its lower mark down to −15.2 eV, and can pull its centre too, which comes out at −5.32 eV, so neither is given as a value.", "Part of Sn 5p lies far down, among the s bands, which pull its lower mark down to −15.1 eV, and can pull its centre too, which comes out at −5.29 eV, so neither is given as a value."]}, "run_times": {"this_property": ["Our DFT code, r²SCAN+rVV10 single point with density of states (12 atoms, 4×4×4 k-mesh, 8×8×8 k-mesh for the density of states): 28 s on 16 vCPUs (Intel Xeon)."]}}